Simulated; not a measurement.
{"formula": "Sc2MnRu3", "space_group": "P6_3/mmc", "property": "magnetic ground state among collinear orders", "method": {"name": "r²SCAN", "program": "dft", "known_error": "On metals of V to Ni other than oxides and halides in our tests, it told rightly whether a magnet has a net moment or is an antiferromagnet in 82 of 96, made strong magnets' net moments 14% too large on average, and gave moments to 13 of 22 that have no magnetic order. Its competing phases and elements may have used any of our builds. Put on one zero, their energies agreed within 0.13 meV per atom in nine of ten, but about one magnetic run in fifty ended in another state."}, "notes": ["The moments are spins alone, and a site's is that within a sphere whose radius is about 0.4 of its atom's shortest bond.", "Plain r²SCAN's moments in the antiferromagnetic metals that we tested were about right where the measured ones are large, but 1 to 2 μB too high where those are about 2 μB or less. Plain r²SCAN also gives moments, small or large, to many metals that have no magnetic order."], "caution": "Some of these results are doubtful; see the notes after them.", "structure": {"cell": {"a": 5.209, "c": 8.196}, "sites": [["Sc", "4f", "1/3", "2/3", 0.068], ["Mn", "2a", 0, 0, 0], ["Ru", "6h", 0.8281, 0.6562, 0.25]], "relaxed_in": "r²SCAN", "starting_structure": "a calculated one from the Alexandria database"}, "values": {"magnetic_order": "antiferromagnetic", "kind_of_order_is_decided_in_this_method": true, "net_moment_μB_per_formula_unit": 0.0, "site_moments_μB": {"Sc": [0.05, -0.05], "Mn": [3.18, -3.18]}, "list_of_orders": [{"order": "the ground state's order (spins opposed in all of the Mn–Mn pairs at 4.11 Å and 2/3 at 5.21 Å)", "energy_meV_per_magnetic_atom": -24}, {"order": "parallel spins", "energy_meV_per_magnetic_atom": 0}, {"order": "spins opposed in all of the Mn–Mn pairs at 4.11 Å and none at 5.21 Å", "energy_meV_per_magnetic_atom": 32}, {"order": "spins opposed in half of the Mn–Mn pairs at 4.11 Å and none at 5.21 Å", "energy_meV_per_magnetic_atom": 44}]}, "ground_state": {"method": "r²SCAN", "program": "dft", "energy_above_hull_meV_per_atom": 19}, "notes_on_the_results": {"notes": ["By their coarse meshes of k-points, the list's energies can be several meV off.", "Spins are opposed in all of the Mn–Mn pairs at 4.10 Å and in 2/3 at 5.21 Å. The spins form alternating (102) layers, 3.0 Å apart.", "This is the lowest state found from six collinear starts. The list's distances and energies, per Mn, are from rougher runs with fewer k-points, on the structure relaxed from parallel spins. With the two compared states relaxed and with the full k-points, this state lies 33 meV per Mn below parallel spins. The list leaves out further states, from +57 up.", "By our own fit to the orders' energies, the couplings compete. So a non-collinear order, which this search leaves out, is likely to be lower.", "In its magnetic order, a distortion shifts atoms by up to 0.02 Å, which is averaged out in the structure that is given."]}}